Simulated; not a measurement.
{"formula": "NdMn6Ge6", "space_group": "P6/mmm", "property": "orbital make-up of the electronic states", "method": {"name": "r²SCAN, with Löwdin's projections of the states", "program": "our DFT code", "known_error": "In our tests on 61 crystals, our DFT code and VASP agreed within 0.05 eV on a centre and 1 point on a share nine times in ten, but another choice of orbitals often changes a share by 10 to 60% of itself, and typically moves a centre by 0.1 eV, or by 0.3 for an early metal's d and 0.7 for a metal's p."}, "notes": ["Our DFT code projects the states on free atoms' orbitals, made orthogonal by Löwdin's method, and our own script averages over energy, so counts and shares are approximate.", "A shell's centre is the mean energy of the middle 80% of its filled states, over all its element's atoms, and its marks are the means around their 10% and 90% points. Its count includes its share of the bonds, so a formally empty shell has one too.", "Energies are from the Fermi level, and states are counted down to −12 eV, or −17 for Nd 5d, Ge 4s and Ge 4p. A shell may have gaps between its marks, so its centre is a mean and needn't be a level. Weight in a distant band can pull a mark far out, and the centre too.", "Densities of states are of both spins, and are converged to about 5%, except beside narrow peaks and in dips. Those at the Fermi level are averaged over about 0.1 eV, so beside a steep edge they take in its tail.", "The rest of the states lies in shells that aren't named, such as most elements' outer s, or in no orbital, as between the atoms. Most metals' empty p shells aren't projected on, so their neighbours' counts and shares take in part of that weight.", "The d shell of Nd is wide enough to take in part of the neighbours' states, so its weight in the filled states and at the Fermi level can be too high.", "The remaining notes are on the crystal's structure and ground state.", "Nd is calculated as trivalent, with its 4f electrons held in the core, so their moment and levels are left out. Its PAW file is pslibrary's, regenerated with an added f projector that was set by agreement with VASP.", "r²SCAN can give a metal moments that are too large, or that the real one lacks, and can choose the wrong order."], "caution": "The crystal's structure or ground state is in some doubt; see the notes after the results.", "structure": {"cell": {"a": 5.229, "c": 8.199}, "sites": [["Nd", "1a", 0, 0, 0], ["Mn", "6i", 0.5, 0, 0.2532], ["Ge", "2c", "1/3", "2/3", 0], ["Ge", "2d", "1/3", "2/3", 0.5], ["Ge", "2e", 0, 0, 0.3476]], "relaxed_in": "r²SCAN", "starting_structure": "a calculated one from the Materials Project"}, "values": {"filled_shells": {"Nd 5d": {"electrons_per_atom": 2.7, "centre_eV": -3.11, "lower_mark_eV": -8.7, "upper_mark_eV": -0.6}, "Mn 3d": {"electrons_per_atom": 5.9, "centre_eV": -2.08, "lower_mark_eV": -4.2, "upper_mark_eV": -0.7}, "Ge 4s": {"electrons_per_atom": 1.4, "centre_eV": -8.87, "lower_mark_eV": -11.2, "upper_mark_eV": -4.5}, "Ge 4p": {"electrons_per_atom": 2.9, "centre_eV": -3.41, "lower_mark_eV": -7.2, "upper_mark_eV": -1.0}}, "states_at_the_fermi_level_per_eV_per_atom": 0.35, "mean_states_per_eV_per_atom_in_ranges_from_the_fermi_level": {"−1.5 to 0 eV": 0.9, "−0.3 to 0 eV": 0.38, "0 to 0.3 eV": 0.38, "0 to 1.5 eV": 0.5}, "shares_at_the_fermi_level_percent": {"Mn 3d": 69, "Ge 4p": 18, "Nd 5d": 7, "Ge 4s": 2, "the rest": 5}, "states_at_the_fermi_level_per_eV_per_atom_of_its_element": {"Nd 5d": 0.32, "Mn 3d": 0.52, "Ge 4s": 0.014, "Ge 4p": 0.13}}, "ground_state": {"method": "r²SCAN", "program": "our DFT code", "energy_above_hull_meV_per_atom": 90, "magnetic_order_without_4f_moments": "antiferromagnetic", "kind_of_order_is_decided_in_this_method": false}, "notes_on_the_results": {"notes": ["Within 1.5 eV of the Fermi level the density of states, per eV and atom and averaged over about 0.1 eV, is highest (1.41) at −0.80 eV. Within 1.5 eV of the Fermi level it is lowest (0.35) at the Fermi level.", "The remaining notes are on the crystal's structure and ground state.", "The magnetic order is undecided, since the lowest states are too close to rank with confidence."]}, "run_times": {"this_property": ["Our DFT code, r²SCAN single point with density of states (26 atoms, 192 k-points, 900-point k-mesh for the density of states, spin-polarised): 74 s on 16 vCPUs (AMD EPYC)."]}}